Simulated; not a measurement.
{"material": "amorphous SiO₂/largely crystalline HfO₂ with an oxide layer of 75% Ac and 25% Sr", "family": "dipole layers between amorphous silica and largely crystalline hafnia", "design": {"dopant": "Ac", "codopant": "Sr", "share": 25}, "added_cations_1e14_per_cm2": {"Ac": 5.44, "Sr": 1.81}, "method": "Learned potentials made this structure. NEP89 quenched the two films, and PET-MAD relaxed them, and then, with every mass set to 25 u, melted the middle of the stack at 5000 K, held it at 3200 K for 4.5 ps, cooled it to 1400 K in 9 ps and then to 100 K, and relaxed it. r²SCAN at 500 eV (PAW, Γ point, dipole correction) then relaxed it for up to 12 steps, towards 0.12 eV/Å. Atoms tagged 0 stayed where the potentials put them, and those tagged 2 moved as one body. The undoped stacks' and crystalline oxides' values were calculated beforehand in the DFT code, with the same PAW files. A threshold shift is the vacuum step of a blank, which is the same stack with a layer of HfO₂, less this stack's.", "check_against_measurements": "This method missed its check: for six elements, differences between mean shifts were 0.32 V off, where 0.25 was allowed and predicting no change gives 0.44. That supports a large change's direction, and not its size. The other quantities are unchecked. No measured shift was compared for Ac. Measured with Sr alone, in other stacks: the most negative of five caps of unknown dose (Kirsch et al., Applied Physics Letters, 2008), whose shifts were 0.25 to 0.6 V in size (Sivasubramani et al., VLSI Symposium 2007).", "limits": "There is no silicon channel, gate metal or fixed charge, and the layer was put at the interface by hand. The potentials have no explicit long-range electrostatics. PET-MAD's energies favour large dipoles more than r²SCAN's do, so it probably exaggerates differences between layers. The slab's free faces can set its gap. The melt's height is fixed by an assumed volume for each oxide, which the added thickness mostly repeats.", "note": "This is one small glass. Its step scatters from glass to glass by 0.6 to 1.2 V, depending on the layer, so only the mean of many is a prediction. A state's shares are as the DFT code divides it among the atoms, and another division would give other shares.", "zero_of_the_shifts": "The blank only adds HfO₂ to HfO₂, which should shift nothing, yet its vacuum step lies 0.26 ± 0.05 V from that of the stack with no layer, for an unknown cause. So the zero of these shifts is unsure by about that much, and those from the blank were mostly more negative than the measured ones.", "threshold_shift_of_all_cells_V": {"mean": -0.721, "standard_error": 0.079, "cells": 128, "mean_from_the_stack_with_no_layer": -0.456}, "r2SCAN": {"vacuum_step_hafnia_less_silica_eV": -1.036, "slab_gap_eV": 3.143, "highest_filled_state_shares": {"O": 0.95, "Si": 0.03, "Hf": 0.0, "Ac": 0.0, "Sr": 0.01}, "lowest_empty_state_shares": {"O": 0.39, "Si": 0.0, "Hf": 0.61, "Ac": 0.0, "Sr": 0.0}, "threshold_shift_V": -0.641, "largest_force_left_eV_per_angstrom": 0.088, "dopants": {"Ac": {"effective_coordination_number": 6.08, "oxygen_bond_angstrom": 2.561, "share_of_its_oxygens_on_Si": 0.4, "share_of_its_oxygens_on_Hf": 0.6}, "Sr": {"effective_coordination_number": 4.31, "oxygen_bond_angstrom": 2.478, "share_of_its_oxygens_on_Si": 1.0, "share_of_its_oxygens_on_Hf": 0.1}}, "Si_O_Si_bridges": 42, "oxygens_on_one_Si": 12, "O_O_bonds": 0}, "structure_from_the_learned_potentials": {"cell_angstrom": [10.5, 10.5, 30.0], "elements": "O O O O Si O O Si Si Si O O Si O O O O Si Si O O O O O Si Si O Si O O O O O Si Si Si O Si Si Si Si O O O O O O Si O O O O O O O O O O Si Si Si O O Si O O Si O O O Si O O O Hf O O Hf O O O Hf O O Hf O Hf Hf O O O O Hf Hf Hf O O O Hf Hf O O O O O O O Hf Hf Hf Hf O O Hf Hf O O O O Hf O O Hf Hf O Hf O Hf O O O Hf O O O O O O Hf O O O O O Ac Ac Ac O Ac O O Ac O Sr Ac O O O O O O O Sr", "tags": "0100101111100111011011101001101010000000011100100110101000010000011011102121121212222122211211122112222222111111122211111211211212121212222212111111111111111111111", "positions_angstrom": [[6.782, 2.084, 7.583], [9.04, 8.166, 11.117], [2.41, 1.189, 8.38], [6.141, 0.869, 5.343], [1.248, 5.98, 12.152], [6.708, 7.78, 6.612], [4.623, 7.451, 12.072], [10.373, 2.348, 10.929], [9.948, 5.153, 9.803], [5.897, 8.355, 11.635], [7.426, 9.621, 15.994], [4.824, 8.987, 5.464], [7.979, 6.825, 7.03], [5.352, 1.827, 12.446], [4.832, 5.662, 10.291], [0.605, 5.883, 10.652], [10.348, 5.186, 8.265], [2.801, 2.023, 9.687], [8.167, 7.409, 9.938], [9.706, 1.882, 7.986], [1.447, 2.424, 10.534], [6.994, 8.28, 12.812], [8.502, 5.826, 10.236], [5.014, 4.557, 7.78], [5.171, 0.89, 11.189], [10.426, 5.354, 6.65], [1.465, 5.712, 6.198], [0.465, 1.873, 13.89], [1.996, 9.25, 9.484], [2.702, 5.34, 8.476], [9.625, 3.652, 10.344], [10.083, 3.88, 6.093], [1.415, 2.91, 14.733], [9.359, 0.531, 8.82], [7.016, 2.098, 5.97], [4.957, 0.007, 6.071], [5.346, 5.989, 5.522], [6.513, 0.741, 8.44], [1.21, 9.049, 8.104], [5.143, 7.518, 6.131], [9.977, 2.309, 6.439], [6.624, 7.812, 10.264], [9.329, 9.5, 13.343], [0.48, 5.004, 13.155], [9.336, 6.486, 6.154], [7.905, 10.429, 8.459], [3.576, 1.067, 10.755], [2.366, 6.455, 7.348], [0.948, 1.643, 6.104], [5.325, 9.819, 11.478], [6.108, 1.222, 9.915], [7.331, 5.355, 7.219], [1.362, 7.422, 12.808], [8.602, 1.874, 5.63], [3.708, 3.374, 9.665], [1.222, 7.476, 7.894], [6.362, 3.542, 5.57], [3.753, 7.246, 6.994], [2.174, 0.802, 6.784], [4.342, 5.897, 11.827], [5.979, 4.816, 6.5], [10.334, 9.829, 8.379], [5.356, 10.391, 7.669], [4.13, 4.898, 9.096], [1.809, 9.721, 6.756], [2.813, 5.371, 11.976], [5.369, 4.866, 14.501], [3.577, 0.885, 5.964], [9.684, 0.972, 10.376], [5.168, 4.903, 12.805], [8.645, 8.183, 12.772], [8.545, 7.534, 8.349], [7.653, 5.615, 22.83], [0.696, 7.21, 18.872], [2.401, 6.734, 23.127], [2.331, 6.872, 21.038], [5.609, 3.984, 20.267], [9.403, 1.482, 23.128], [8.025, 9.854, 19.27], [7.651, 8.141, 22.638], [5.227, 8.269, 17.196], [4.151, 4.15, 24.227], [4.143, 2.894, 22.644], [5.902, 8.107, 24.59], [2.401, 1.485, 23.128], [9.413, 2.039, 20.835], [5.903, 6.732, 23.122], [4.15, 9.399, 24.225], [2.404, 5.3, 24.657], [9.378, 7.333, 20.814], [9.964, 0.264, 17.144], [0.648, 8.14, 22.641], [7.466, 8.427, 20.452], [0.875, 2.866, 20.445], [6.105, 5.641, 19.301], [5.904, 5.298, 24.65], [0.649, 2.891, 22.646], [0.079, 10.032, 19.942], [4.185, 2.487, 20.442], [5.902, 1.483, 23.127], [9.402, 2.855, 24.598], [2.399, 8.107, 24.596], [5.901, 0.047, 24.653], [2.402, 0.049, 24.654], [4.151, 0.368, 22.835], [7.651, 2.891, 22.643], [7.553, 7.153, 18.853], [9.386, 6.056, 18.978], [7.453, 2.875, 20.44], [2.134, 5.683, 19.282], [4.117, 8.111, 20.52], [2.399, 1.618, 21.044], [5.608, 9.312, 20.06], [0.651, 9.396, 24.225], [7.652, 9.395, 24.224], [9.402, 0.045, 24.655], [1.548, 0.892, 13.194], [2.61, 9.115, 19.751], [5.944, 6.92, 20.986], [9.415, 0.826, 18.923], [0.302, 4.746, 19.734], [7.652, 0.366, 22.836], [4.081, 6.721, 16.858], [9.208, 10.089, 15.362], [9.401, 8.104, 24.593], [0.778, 8.38, 20.557], [6.954, 4.837, 14.702], [7.653, 4.149, 24.223], [5.95, 1.581, 21.036], [9.401, 5.298, 24.652], [2.713, 3.914, 19.981], [0.652, 4.147, 24.23], [4.079, 6.576, 19.122], [5.901, 2.858, 24.595], [4.829, 6.318, 15.019], [0.652, 0.364, 22.835], [0.654, 5.613, 22.836], [2.4, 2.858, 24.6], [9.404, 6.732, 23.123], [4.143, 8.143, 22.641], [7.689, 1.933, 18.733], [4.151, 5.617, 22.836], [10.387, 8.577, 15.802], [7.981, 4.719, 19.677], [0.675, 6.478, 15.253], [2.767, 2.723, 16.898], [5.839, 10.498, 17.822], [10.169, 2.506, 12.522], [1.682, 9.62, 17.374], [4.356, 1.874, 18.611], [2.513, 5.275, 17.366], [3.243, 2.78, 12.986], [4.353, 3.686, 14.977], [1.145, 9.495, 11.609], [7.314, 7.054, 16.033], [5.771, 5.474, 17.39], [8.914, 6.871, 13.678], [9.348, 5.976, 17.017], [9.705, 1.427, 14.747], [3.255, 0.543, 16.498], [0.72, 2.026, 18.694], [2.488, 7.715, 16.246], [8.535, 4.526, 12.895]]}, "structure_after_r2SCAN": {"cell_angstrom": [10.5, 10.5, 30.0], "elements": "O O O O Si O O Si Si Si O O Si O O O O Si Si O O O O O Si Si O Si O O O O O Si Si Si O Si Si Si Si O O O O O O Si O O O O O O O O O O Si Si Si O O Si O O Si O O O Si O O O Hf O O Hf O O O Hf O O Hf O Hf Hf O O O O Hf Hf Hf O O O Hf Hf O O O O O O O Hf Hf Hf Hf O O Hf Hf O O O O Hf O O Hf Hf O Hf O Hf O O O Hf O O O O O O Hf O O O O O Ac Ac Ac O Ac O O Ac O Sr Ac O O O O O O O Sr", "tags": "0100101111100111011011101001101010000000011100100110101000010000011011102121121212222122211211122112222222111111122211111211211212121212222212111111111111111111111", "positions_angstrom": [[6.782, 2.084, 7.583], [9.112, 8.176, 11.064], [2.41, 1.189, 8.38], [6.141, 0.869, 5.343], [1.343, 5.94, 12.138], [6.708, 7.78, 6.612], [4.76, 7.364, 12.142], [10.402, 2.331, 10.917], [9.983, 5.125, 9.813], [5.955, 8.331, 11.631], [7.562, 9.61, 15.891], [4.824, 8.987, 5.464], [7.979, 6.825, 7.03], [5.386, 1.671, 12.474], [4.878, 5.652, 10.265], [0.672, 5.809, 10.646], [10.348, 5.186, 8.265], [2.816, 2.019, 9.685], [8.214, 7.391, 9.941], [9.706, 1.882, 7.986], [1.465, 2.416, 10.511], [7.092, 8.428, 12.763], [8.552, 5.813, 10.238], [5.014, 4.557, 7.78], [5.169, 0.812, 11.176], [10.426, 5.354, 6.65], [1.465, 5.712, 6.198], [0.513, 1.877, 13.88], [2.014, 9.252, 9.465], [2.702, 5.34, 8.476], [9.64, 3.619, 10.314], [10.083, 3.88, 6.093], [1.492, 2.867, 14.741], [9.359, 0.531, 8.82], [7.016, 2.098, 5.97], [4.957, 0.007, 6.071], [5.346, 5.989, 5.522], [6.513, 0.741, 8.44], [1.21, 9.049, 8.104], [5.143, 7.518, 6.131], [9.977, 2.309, 6.439], [6.67, 7.755, 10.268], [9.49, 9.5, 13.27], [0.606, 4.961, 13.155], [9.336, 6.486, 6.154], [7.905, 10.429, 8.459], [3.586, 1.062, 10.74], [2.366, 6.455, 7.348], [0.948, 1.643, 6.104], [5.252, 9.72, 11.345], [6.106, 1.207, 9.912], [7.331, 5.355, 7.219], [1.455, 7.392, 12.756], [8.602, 1.874, 5.63], [3.718, 3.372, 9.656], [1.222, 7.476, 7.894], [6.362, 3.542, 5.57], [3.753, 7.246, 6.994], [2.174, 0.802, 6.784], [4.448, 5.833, 11.83], [5.979, 4.816, 6.5], [10.334, 9.829, 8.379], [5.356, 10.391, 7.669], [4.13, 4.898, 9.096], [1.809, 9.721, 6.756], [2.909, 5.332, 11.954], [5.509, 4.783, 14.464], [3.577, 0.885, 5.964], [9.689, 0.965, 10.37], [5.274, 4.794, 12.759], [8.731, 8.215, 12.72], [8.545, 7.534, 8.349], [7.82, 5.718, 22.754], [0.863, 7.253, 18.788], [2.568, 6.837, 23.05], [2.497, 6.928, 20.97], [5.781, 4.06, 20.234], [9.57, 1.585, 23.051], [8.223, 9.908, 19.209], [7.818, 8.244, 22.561], [5.408, 8.235, 17.068], [4.318, 4.253, 24.15], [4.31, 2.996, 22.567], [6.068, 8.209, 24.513], [2.568, 1.588, 23.052], [9.577, 2.082, 20.773], [6.07, 6.835, 23.045], [4.317, 9.502, 24.148], [2.571, 5.403, 24.58], [9.544, 7.397, 20.76], [10.114, 0.3, 17.043], [0.815, 8.243, 22.564], [7.617, 8.495, 20.342], [1.036, 2.924, 20.363], [6.268, 5.691, 19.233], [6.071, 5.401, 24.574], [0.816, 2.994, 22.569], [0.278, 10.076, 19.801], [4.365, 2.564, 20.367], [6.069, 1.586, 23.05], [9.569, 2.958, 24.522], [2.566, 8.21, 24.52], [6.068, 0.15, 24.577], [2.569, 0.152, 24.578], [4.318, 0.471, 22.758], [7.818, 2.994, 22.566], [7.722, 7.192, 18.778], [9.544, 6.088, 18.931], [7.618, 2.923, 20.346], [2.297, 5.733, 19.21], [4.288, 8.172, 20.428], [2.567, 1.696, 20.98], [5.764, 9.346, 19.911], [0.818, 9.499, 24.149], [7.819, 9.498, 24.147], [9.569, 0.148, 24.578], [1.572, 0.87, 13.181], [2.771, 9.152, 19.675], [6.094, 6.984, 20.92], [9.574, 0.881, 18.815], [0.469, 4.807, 19.712], [7.819, 0.469, 22.76], [4.235, 6.723, 16.762], [9.324, 10.089, 15.3], [9.568, 8.207, 24.516], [0.936, 8.435, 20.47], [7.087, 4.736, 14.66], [7.82, 4.252, 24.146], [6.117, 1.647, 20.977], [9.567, 5.401, 24.576], [2.872, 3.952, 19.861], [0.819, 4.25, 24.153], [4.23, 6.635, 19.033], [6.067, 2.961, 24.518], [4.976, 6.247, 14.944], [0.819, 0.467, 22.759], [0.82, 5.716, 22.76], [2.567, 2.96, 24.523], [9.57, 6.835, 23.047], [4.31, 8.246, 22.564], [7.866, 2.0, 18.651], [4.318, 5.72, 22.759], [10.432, 8.528, 15.758], [8.14, 4.764, 19.618], [0.81, 6.424, 15.266], [2.903, 2.746, 16.919], [5.9, 10.565, 17.599], [10.238, 2.514, 12.499], [1.805, 9.595, 17.294], [4.591, 2.026, 18.547], [2.626, 5.303, 17.292], [3.316, 2.755, 12.981], [4.492, 3.62, 14.96], [1.213, 9.475, 11.648], [7.468, 7.051, 15.968], [5.91, 5.46, 17.348], [8.953, 6.869, 13.579], [9.499, 5.933, 16.995], [9.714, 1.46, 14.684], [3.548, 0.508, 16.588], [0.866, 2.098, 18.618], [2.66, 7.72, 16.122], [8.65, 4.502, 12.903]]}, "run_times": ["melt and quench of 2 cells with the learned potential PET-MAD, 64 runs (163 atoms): 2,123 to 6,211 s each on 4 vCPUs (AMD EPYC, Intel Xeon).", "r²SCAN relaxation, 128 runs (163 atoms): 343 to 2,501 s each on 16 vCPUs (AMD EPYC, Intel Xeon).", "HSE06 single point, 4 runs (163 atoms): 776 to 2,224 s each on 16 vCPUs (AMD EPYC, Intel Xeon)."]}